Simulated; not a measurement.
{"material": "amorphous Si₈₇Mg₁₃ oxynitride with 58% N", "nominal_atomic_percent": {"Mg": 5.31, "N": 34.32, "O": 24.85, "Si": 35.52}, "how_its_cells_were_made": "The learned potential PET-MAD-S 1.6 cooled 6 melts of about 99 atoms (starting temperature 3900 to 4300 K) at 86 to 95 K/ps, with its pressure corrected to DFT's, to 45% of their starting temperature, and then to 300 K in a few ps. VASP, in r²SCAN+rVV10 without spin, then relaxed each glass's atoms and volume at 0 K. Springs kept the hot anions from pairing. So fast a quench leaves more disorder than a real glass has, and the composition may really crystallise or unmix.", "cell": "Number 6 of 6. One cell's values scatter about the glass's.", "atoms_in_the_cell": {"Mg": 6, "N": 34, "O": 25, "Si": 35}, "structure": {"method": "A learned potential's quench, last relaxed in r²SCAN+rVV10 by our DFT code.", "cubic_cell_side_angstrom": 10.567, "positions_angstrom": {"Mg": [[5.06, 0.55, 3.75], [7.24, 1.25, 9.78], [2.19, 4.98, 7.94], [9.37, 9.18, 1.11], [4.85, 6.22, 9.4], [1.28, 5.15, 4.99]], "N": [[6.97, 0.42, 3.02], [8.32, 7.87, 9.56], [4.9, 5.25, 0.6], [9.93, 1.01, 3.62], [3.3, 2.7, 10.14], [0.89, 2.8, 1.49], [3.06, 6.99, 8.79], [10.48, 9.61, 9.74], [8.68, 3.5, 6.72], [2.86, 3.95, 6.08], [0.03, 8.01, 2.33], [4.52, 4.52, 8.16], [0.49, 7.02, 9.58], [8.73, 2.81, 2.53], [9.81, 8.14, 7.21], [9.11, 1.67, 9.04], [1.13, 4.17, 9.53], [8.9, 5.94, 2.97], [2.55, 8.89, 0.23], [4.53, 1.61, 7.87], [4.51, 9.22, 7.44], [5.4, 8.06, 10.17], [4.02, 6.7, 3.07], [1.21, 1.15, 10.01], [4.89, 9.34, 2.06], [4.44, 0.11, 10.08], [5.82, 3.21, 6.09], [7.24, 10.03, 0.38], [0.32, 5.58, 6.75], [4.86, 8.41, 4.74], [3.78, 2.06, 4.24], [3.14, 4.15, 2.39], [2.4, 9.92, 8.32], [5.77, 2.66, 10.31]], "O": [[2.04, 7.87, 6.6], [9.68, 0.86, 6.4], [5.62, 0.26, 5.71], [0.91, 5.39, 2.93], [2.46, 6.31, 0.87], [6.58, 6.6, 3.87], [9.23, 5.12, 8.87], [4.11, 1.46, 1.85], [8.6, 7.99, 4.79], [4.87, 5.74, 5.69], [10.11, 5.47, 0.82], [2.43, 8.93, 3.38], [1.27, 3.32, 4.13], [9.69, 0.75, 1.0], [7.69, 8.41, 2.34], [6.95, 8.56, 6.63], [0.44, 9.6, 4.84], [7.4, 4.62, 1.25], [0.73, 7.15, 4.76], [1.51, 1.34, 5.59], [7.18, 1.32, 7.53], [5.63, 3.35, 2.44], [8.14, 6.12, 6.64], [7.68, 1.9, 4.99], [7.44, 4.33, 4.2]], "Si": [[5.1, 6.69, 4.42], [0.88, 8.48, 3.74], [2.11, 7.29, 10.18], [1.51, 3.9, 2.61], [0.12, 0.6, 5.12], [10.53, 5.35, 9.83], [4.4, 1.61, 0.28], [1.6, 2.79, 10.36], [5.53, 9.19, 6.11], [4.13, 2.84, 2.83], [5.78, 1.61, 6.7], [2.45, 2.58, 5.12], [5.94, 4.02, 0.94], [10.13, 0.75, 9.93], [3.98, 0.05, 8.38], [6.69, 9.74, 1.98], [3.72, 5.64, 1.7], [9.86, 8.15, 8.99], [8.81, 1.85, 7.39], [4.51, 3.07, 8.98], [8.2, 1.44, 3.54], [0.54, 7.27, 6.43], [10.13, 1.9, 2.12], [1.63, 10.06, 9.82], [3.01, 8.37, 7.79], [4.51, 4.31, 6.45], [8.34, 7.73, 6.38], [10.34, 6.34, 2.17], [4.31, 9.16, 0.36], [7.43, 3.43, 5.5], [8.13, 4.41, 2.7], [9.29, 5.06, 7.25], [3.95, 8.42, 3.22], [6.97, 8.58, 10.09], [7.99, 7.25, 3.49]]}}, "density": {"method": "The volume that VASP's r²SCAN+rVV10 gave after the learned potential's quench.", "known_error": "It was 4% from the measured density (root mean square) in 45 oxide glasses and dense films.", "g_per_cm3": 2.82}, "thermal_conductivity": {"method": "Calculated by the harmonic theory of Allen and Feldman, in r²SCAN+rVV10 without spin, by our plane-wave PAW DFT code. That relaxed the cell's atoms again at its volume, to 0.003 eV/Å, and found its force constants by perturbation theory, at 500 eV and Γ. They were interpolated to 4×4×4 wavevectors, with the long-ranged forces of the Born charges. A mode's diffusivity sums its couplings to the others by the heat flux, and we gave that sum's delta function a Gaussian's standard deviation of 1.7 meV, which is four spacings of the lower half of the modes. The modes have Bose–Einstein statistics, and the structure is frozen at every temperature. Anharmonicity, the long free paths of sound waves, any electrons' heat and a film's interfaces are left out.", "known_error": "It usually reads low, and it failed its check on films. For about 55 bulk oxide glasses at room temperature, it gave a median 0.8 of the measured value, and 0.65 to 1.1 for eight in ten. About a quarter of those were measured as diffusivities, which we multiplied by our own heat capacities. For 19 oxide and nitride films the median was 0.8 too, but that range was 0.5 to 1.6, and it predicted the changes between one laboratory's films no better than assuming none. In–Zn and In–Ga–Zn oxides read 0.45 to 0.75, and no oxide of Hf or Zr could be checked. Other temperatures are nearly unchecked, and the cold values can be much lower still, as Si₃N₄'s was at 100 K.", "cautions": ["Some of these results are doubtful; see the notes after them."], "at_300_k_w_per_m_k": 1.23, "along_x_y_and_z_at_300_k_w_per_m_k": [1.23, 1.28, 1.17], "by_temperature_w_per_m_k": {"100 K": 0.483, "150 K": 0.757, "200 K": 0.962, "250 K": 1.11, "300 K": 1.23, "400 K": 1.38, "500 K": 1.48, "600 K": 1.54}, "notes_on_the_results": {"cautions": ["In this cell, halving or doubling the Gaussian changes the value at 100 K by 13%."]}}, "dielectric_response": {"method": "Perturbation theory in r²SCAN+rVV10 by our DFT code, on a shifted 2×2×2 mesh, with the ions' part from the harmonic modes at Γ. One soft mode can dominate that part in a cell.", "known_error": "These weren't themselves checked against measurements. In 356 oxide cells both constants were a median 2% above those of a method in VASP, whose static constant erred by about 25% against measured oxides. That one was 1.6 to 1.8 times too high for five of nine films with much La or Zr, and only 0.4 to 0.6 of the four highest measured constants, those of Nb₂O₅, SrTa₂O₆, LaLuO₃ and a bismuth borate.", "electronic_dielectric_constant": 3.28, "static_dielectric_constant": 7.05, "mean_born_charges_e": {"Mg": 2.08, "N": -2.25, "O": -1.93, "Si": 3.2}}, "run_times": ["r²SCAN+rVV10 relaxation, perturbation theory with a field and Allen–Feldman sums in our DFT code (100 atoms): 400 s on 16 vCPUs (AMD EPYC)."]}